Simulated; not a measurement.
{"formula": "YCo3B2", "space_group": "P6/mmm", "property": "relaxed structure and ground state", "method": {"name": "vdW-DF2", "program": "VASP 6.6.1", "in_general": "The crystal is relaxed with density functional theory in VASP, a plane-wave PAW code, using vdW-DF2, a nonlocal van der Waals functional, with spin. DFT starts from a learned potential's guess (PET-MAD or PET-OMat) where that lies near the starting structure, and from the starting structure too where the guess goes far. A few collinear magnetic orders are tried wherever a moment survives, and the relaxation keeps the starting symmetry unless such an order lowers it. All this is at 0 K, for perfectly ordered crystals, without zero-point energy, spin–orbit coupling or a Hubbard U. VASP gives the energies, forces and stresses, and our own optimiser moves the atoms and the cell, with the stress corrected for the finite cutoff."}, "structure": {"cell": {"a": 5.096, "c": 3.074}, "sites": [["Y", "1a", 0, 0, 0], ["Co", "3g", 0.5, 0, 0.5], ["B", "2c", "1/3", "2/3", 0]], "relaxed_in": "vdW-DF2", "starting_structure": "a measured one from the Crystallography Open Database", "before_relaxation": {"space_group": "P6/mmm", "cell": {"a": 5.051, "c": 3.035}, "sites": [["Y", "1a", 0, 0, 0], ["Co", "3g", 0.5, 0, 0.5], ["B", "2c", "1/3", "2/3", 0]]}}, "values": {"volume_Å3_per_atom": 11.52, "density_g_per_cm3": 6.9, "formation_energy_eV_per_atom": -0.397, "band_gap_eV": 0.0, "magnetic_order": "none"}, "measured": ["Measured at an unlisted temperature: a = 5.051 Å and c = 3.035 Å (Ido et al., Journal of Applied Physics, 1994; COD 1510628). The relaxed volume is 3.1% larger."], "notes_on_the_results": {"notes": ["Relaxed YCo₃B₂: space group P6/mmm, 6 atoms in the primitive cell, 11.52 Å³ per atom, 6.90 g/cm³", "Neighbours: Y has 6 B at 2.94 Å, 12 Co at 2.98 Å and 2 Y at 3.07 Å. Co has 4 B at 2.13 Å, 4 Co at 2.55 Å and 4 Y at 2.98 Å. B has 6 Co at 2.13 Å and 3 Y at 2.94 Å [BCo₆Y₃ tricapped trigonal prism].", "Formation energy: −0.397 eV per atom, from hcp Y (space group P6_3/mmc), ferromagnetic hcp Co (space group P6_3/mmc) and α-rhombohedral B (space group R-3m).", "Magnetism: no moments. No lower state came from starting with parallel or opposed spins.", "Band gap (vdW-DF2): none, so it is a metal. The density of states at the Fermi level, averaged over about 0.1 eV, is 0.55 per eV per atom."]}, "run_times": {"this_calculation": ["VASP, vdW-DF2 single point, 11 runs: from 39 s (6 atoms, 96 k-points, spin-polarised, light settings) to 4.6 min (12 atoms, 180 k-points, spin-polarised, light settings) on 16 vCPUs, summing to 26 min.", "The learned potential PET-OMat, finite-difference Hessian to precondition DFT's relaxation, 2 runs (6 atoms): 7 to 8 s each on 4 vCPUs (Intel Xeon).", "VASP, vdW-DF2 relaxation, 2 runs (6 atoms, 4 steps): 2.7 min (832 k-points) and 5.4 min (360 k-points) on 16 vCPUs (AMD EPYC).", "VASP, vdW-DF2 single point with band energies (6 atoms, 832 k-points, bands at 168 k-points): 74 s on 16 vCPUs (AMD EPYC).", "Together these used 9.4 vCPU-hours."]}}